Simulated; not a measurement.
{"formula": "Sc6GeTe3Se2", "space_group": "C2/m", "property": "electric field gradients and quadrupole couplings", "method": {"name": "r²SCAN", "program": "dft", "known_error": "In our tests on 74 crystals, 83 quadrupole couplings of various elements lay typically 10% from the measured ones, and within 25% four times in five, though small ones can be far off."}, "notes": ["The gradients are for atoms at rest. Vzz is the tensor's principal value of largest size. A coupling is the size of eQVzz/h, for the isotope's tabulated quadrupole moment Q (Stone, IAEA, INDC(NDS)-0833, 2021). A site's number counts its element's sites in the structure's order.", "Spin–orbit coupling is left out, which can move the gradients at and beside Te. In our tests it moved some heavy elements' by next to nothing, and Bi's in Bi₂Se₃ by over half."], "caution": "Some of these results are doubtful; see the notes after them.", "structure": {"cell": {"a": 6.925, "b": 11.98, "c": 7.049, "beta": 109.08}, "sites": [["Sc", "4i", 0.2498, 0, 0.7835], ["Sc", "8j", 0.2326, 0.1615, 0.2151], ["Ge", "2a", 0, 0, 0], ["Te", "2d", 0, 0.5, 0.5], ["Te", "4h", 0, 0.1693, 0.5], ["Se", "4g", 0, 0.3339, 0]], "relaxed_in": "r²SCAN", "starting_structure": "a calculated one from the Alexandria database"}, "values": {"sites": {"Sc1": {"Vzz_1e21_V_per_m2": -2.0, "asymmetry": 0.05, "Vzz_axis": "towards a neighbouring Ge", "isotope": "45Sc", "quadrupole_coupling_size_MHz": 10.6, "highest_NQR_line_MHz": 2.28}, "Sc2": {"Vzz_1e21_V_per_m2": -2.04, "asymmetry": 0.04, "Vzz_axis": "towards a neighbouring Ge", "isotope": "45Sc", "quadrupole_coupling_size_MHz": 10.9, "highest_NQR_line_MHz": 2.32}, "Ge": {"Vzz_1e21_V_per_m2": 0.58, "asymmetry": 0.05, "isotope": "73Ge", "quadrupole_coupling_size_MHz": 2.74, "highest_NQR_line_MHz": 0.457}, "Te1": {"Vzz_1e21_V_per_m2": 5.02, "asymmetry": 0.42}, "Te2": {"Vzz_1e21_V_per_m2": 4.58, "asymmetry": 0.35}, "Se": {"Vzz_1e21_V_per_m2": -1.48, "asymmetry": 0.09}}}, "ground_state": {"method": "r²SCAN", "program": "dft", "energy_above_hull_meV_per_atom": 14, "magnetic_order": "none"}, "notes_on_the_results": {"notes": ["At Ge, Te1, Te2 and Se, a coarser mesh of k-points may change the gradient by up to a quarter, or by 0.04 × 10²¹ V/m² where it is small."]}, "run_times": {"this_property": ["r²SCAN single point with electric field gradients, 2 runs (12 atoms): 16 s (7×7×7 k-mesh) and 36 s (9×9×9 k-mesh) on 16 vCPUs (AMD EPYC)."]}}